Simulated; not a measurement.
{"formula": "Y2ScZrBi4", "space_group": "P2/m", "property": "Bader charges", "method": {"name": "r²SCAN+rVV10, with Bader's analysis of the density", "program": "our DFT code", "known_error": "In our tests on over 100 crystals, our DFT code's and VASP's mean charges of an element differed by 0.01 e in the median, and by about 0.3 e at most, in perchlorates, where our DFT code's match a calculation with all the electrons."}, "notes": ["A Bader charge is not an oxidation state: in a salt it's usually smaller, and in an alloy it also counts how the atoms share the space.", "Our own script averages the atoms' charges, and gives any maximum of the density on a bond between two like atoms of a non-metal or metalloid to those atoms.", "Electrons between the atoms, as in an electride, count as an atom's unless the density has a maximum there.", "The values leave out spin–orbit coupling."], "values": {"mean_charges_e": {"Y": 1.66, "Sc": 1.54, "Zr": 1.51, "Bi": -1.59}, "mean_basin_volumes_Å3": {"Y": 17.3, "Sc": 12.9, "Zr": 17.4, "Bi": 41.2}}, "structure": {"cell": {"a": 7.5, "b": 4.317, "c": 7.514, "beta": 109.4}, "sites": [["Y", "1a", 0, 0, 0], ["Y", "1e", 0.5, 0.5, 0], ["Sc", "1f", 0, 0.5, 0.5], ["Zr", "1g", 0.5, 0, 0.5], ["Bi", "2m", 0.2444, 0, 0.7355], ["Bi", "2n", 0.2537, 0.5, 0.2635]], "relaxed_in": "r²SCAN+rVV10", "starting_structure": "a calculated one from the Alexandria database"}, "ground_state": {"method": "r²SCAN+rVV10", "program": "our DFT code", "energy_above_hull_meV_per_atom": 49, "magnetic_order": "none"}, "run_times": {"this_property": ["Our DFT code, r²SCAN+rVV10 single point with Bader charges (8 atoms, 384 k-points): 22 s on 16 vCPUs (AMD EPYC)."]}}